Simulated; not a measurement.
{"formula": "SrMg2CoGa", "space_group": "P4/mmm", "property": "a calculation that gave no result", "of": {"calculation": "the spins' linear response", "settings": {"transition": "Néel", "functional": "r2SCAN"}}, "method": {"name": "the spins' linear response, for the crystal as relaxed in r²SCAN", "program": "dft"}, "notes": ["The remaining notes are on the crystal's structure and ground state.", "r²SCAN puts the magnetic metals Cr, Fe and Co too low in energy beside many of their compounds, so one that has been made can seem unstable, most of all where that element is among its competing phases.", "r²SCAN can give a metal moments that are too large, or that the real one lacks, and can choose the wrong order."], "structure": {"cell": {"a": 4.906, "c": 4.673}, "sites": [["Sr", "1a", 0, 0, 0], ["Mg", "2e", 0, 0.5, 0.5], ["Co", "1d", 0.5, 0.5, 0.5], ["Ga", "1c", 0.5, 0.5, 0]], "relaxed_in": "r²SCAN", "starting_structure": "a calculated one from the Alexandria database"}, "ground_state": {"method": "r²SCAN", "program": "dft", "energy_above_hull_meV_per_atom": 147, "magnetic_order": "antiferromagnetic"}, "notes_on_the_results": {"notes": ["The calculation in r²SCAN gave no ordering temperature. The response couldn't be completed, as happens where a moment dies on the finer mesh or the state is unstable, so there are no values."]}, "run_times": {"this_calculation": ["r²SCAN single point (10 atoms, 75 k-points, spin-polarised, light settings): 12 s on 4 vCPUs (Intel Xeon).", "r²SCAN single point with exchange couplings, stopped by an error (10 atoms, 432 k-points, spin-polarised): 2.0 min on 16 vCPUs (AMD EPYC).", "Together these used 33 vCPU-minutes."]}}